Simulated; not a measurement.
{"formula": "CoP2", "space_group": "P2_1/c", "property": "relaxed structure and ground state", "method": {"name": "PBEsol", "program": "VASP 6.6.1", "in_general": "The crystal is relaxed with density functional theory in VASP, a plane-wave PAW code, using PBEsol, a GGA functional, with spin. DFT starts from a learned potential's guess (PET-MAD or PET-OMat) where that lies near the starting structure, and from the starting structure too where the guess goes far. A few collinear magnetic orders are tried wherever a moment survives, and the relaxation keeps the starting symmetry unless such an order lowers it. All this is at 0 K, for perfectly ordered crystals, without zero-point energy, spin–orbit coupling, a Hubbard U or long-range dispersion forces. VASP gives the energies, forces and stresses, and our own optimiser moves the atoms and the cell, with the stress corrected for the finite cutoff."}, "structure": {"cell": {"a": 5.476, "b": 5.486, "c": 5.557, "beta": 114.55}, "sites": [["Co", "4e", 0.2278, 0.001, 0.2101], ["P", "4e", 0.1605, 0.1297, 0.8167], ["P", "4e", 0.3428, 0.6284, 0.1294]], "relaxed_in": "PBEsol", "starting_structure": "a measured one from the Crystallography Open Database", "before_relaxation": {"space_group": "P2_1/c", "cell": {"a": 5.551, "b": 5.549, "c": 5.614, "beta": 114.71}, "sites": [["Co", "4e", 0.2292, 0.0012, 0.2141], ["P", "4e", 0.1617, 0.1279, 0.818], ["P", "4e", 0.341, 0.6267, 0.1352]]}}, "values": {"volume_Å3_per_atom": 12.65, "density_g_per_cm3": 5.29, "formation_energy_eV_per_atom": -0.672, "band_gap_eV": 0.51, "least_direct_gap_eV": 0.51, "magnetic_order": "none"}, "measured": ["Measured at an unlisted temperature: a = 5.551 Å, b = 5.549 Å, c = 5.614 Å and β = 114.71° (Jeitschko et al., Journal of Solid State Chemistry 52, 320, 1984; COD 1536136). The relaxed volume is 3.3% smaller. In the measured cell, the relaxed fractional coordinates put every atom within 0.04 Å of its measured place."], "notes_on_the_results": {"notes": ["Relaxed CoP₂: space group P2_1/c, 12 atoms in the primitive cell, 12.65 Å³ per atom, 5.29 g/cm³", "Neighbours: Co has 6 P at 2.18 to 2.26 Å and 1 Co at 2.61 Å [CoP₆ octahedron, angles 79 to 106°]. P1 has 3 Co (2 at 2.18 and 1 at 2.19 Å) and 1 P at 2.22 Å. P2 has 1 P at 2.22 Å and 3 Co (1 at 2.24, 1 at 2.25 and 1 at 2.26 Å).", "Formation energy: −0.672 eV per atom, from ferromagnetic hcp Co (space group P6_3/mmc) and black P (space group Cmce; measured enthalpies start from red P or else from white P, which lies higher).", "Magnetism: no moments survive from a start with parallel spins.", "Band gap (PBEsol): 0.51 eV, direct, at the zone-boundary point k = (0.5, 0, 0). The conduction bands are as low at a point near k = (0.18, 0.43, 0.23), to within 0.01 eV. Here k is in the reciprocal axes of the conventional cell."]}, "run_times": {"this_calculation": ["The learned potential PET-OMat, first guess at the structure, which DFT may not use (12 atoms): 7 s on 4 vCPUs (Intel Xeon).", "VASP, PBEsol single point, 3 runs (12 atoms): from 48 s (36 k-points, spin-polarised, light settings) to 59 s (150 k-points) on 16 vCPUs, summing to 2.7 min.", "The learned potential PET-OMat, finite-difference Hessian to precondition DFT's relaxation (12 atoms): 12 s on 4 vCPUs (Intel Xeon).", "VASP, PBEsol relaxation (12 atoms, 72 k-points, 4 steps): 2.4 min on 16 vCPUs (AMD EPYC).", "VASP, PBEsol single point with band energies (12 atoms, 144 k-points, bands at 322 k-points): 4.9 min on 16 vCPUs (AMD EPYC).", "Together these used 2.7 vCPU-hours."]}}